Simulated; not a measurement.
{"title": "H₂O(g) → OH* + H*, at the two atoms of the upper terrace's last dimer (bare Si and bare Si) on otherwise H-covered Si(001)-2×1 with rebonded SB steps", "sort": "dissociative adsorption", "process": "epitaxy on Si from the vapour, or its doping, pretreatment or contamination", "equation": "H₂O(g) → OH* + H*", "surface": "H-covered Si(001)-2×1 with rebonded SB steps: a strip of the top layer, three dimers long, that repeats every eight surface spacings. The steps cross its dimer rows, and the lower terrace's first atoms are bonded to their edges. Each dangling bond bears H, except at the reacting site. The site is the two atoms of the upper terrace's last dimer (Si and Si), which are bare. What it costs to uncover a site isn't counted. In the equation, * marks a group on the surface.", "molecules": ["water"], "series": [{"series": "dissociative adsorption, as the reaction changes (crystal: Si; face: (001)-2×1 with rebonded SB steps; cover of the other sites: H; at the two atoms of the upper terrace's last dimer (bare Si and bare Si))", "what_changes": "the reaction", "here": "H₂O(g) → OH* + H*"}, {"series": "dissociative adsorption, as the site changes (reaction: H₂O(g) → OH* + H*; crystal: Si; face: (001)-2×1 with rebonded SB steps; cover of the other sites: H)", "what_changes": "the site", "here": "at the two atoms of the upper terrace's last dimer (bare Si and bare Si)"}, {"series": "dissociative adsorption, as the cover of the other sites changes (reaction: H₂O(g) → OH* + H*; crystal: Si; face: (001)-2×1 with rebonded SB steps; at the two atoms of the upper terrace's last dimer (bare Si and bare Si))", "what_changes": "the cover of the other sites", "here": "H"}], "method": {"slab": "The slab has 7 atomic layers, and was built at the bulk's r²SCAN+rVV10 lattice constants. Its lowest two layers are held, as is the underside's ending of H. The top's reconstruction and cover were chosen, and weren't tested against others. For this record DFT relaxed all but the 128 held atoms of the slab's 294 (Si₂₀₄H₉₀), in a periodic cell of 15.37 by 30.75 Å at 90° (4.73 nm²) that is 25 Å high.", "dft": "Plane-wave PAW DFT in our DFT code, with a cutoff of 540 eV (around which the plane waves fade out), the single k-point (0.25, 0.25), Gaussian smearing of 0.02 eV and a dipole correction. Each gas is one molecule in a box, at the same cutoff. Structures were converged on r²SCAN+rVV10's own forces, to 0.03 eV/Å unless a doubt says otherwise, by our optimiser, in which a learned potential only chooses the next point. Each energy is then a single point with a search for lower electronic states, magnetic ones included. The values in HSE06-D3(BJ), rev-vdW-DF2 and RPBE are such single points on r²SCAN+rVV10's structures, and not those methods' own minima or saddles. RPBE has no dispersion term, so can put a state that dispersion binds, as it does a large adsorbed molecule, far too high.", "search": "Paths were searched with the potential PET-MAD (PET-MAD-S 1.6, learned from r²SCAN without spin), with D3(BJ) added. From 2 choices of reacting atoms it relaxed 103 poses with the bonds half made, tried to climb from 9 of them to saddles, and drove the bonds from 10 other starts, and found 18 paths, repeats included. 3 of the lowest paths were then tried in DFT. The record gives one that runs downhill from the gas if there is one, and otherwise the lowest, preferring those without side reactions. Each saddle has a negative curvature in DFT, and was followed down on both sides. A lower path, or another reaction altogether, may exist. Any barrier between the gas and the path's start wasn't searched for in DFT.", "clusters": "A value “on a cluster” is the slab's in HSE06-D3(BJ), plus the named method's less HSE06-D3(BJ)'s on H14OSi9, which is cut from each structure around the reacting atoms, with H on its 12 cut bonds. A gas is its own cluster. Those runs are our DFT code's, all-electron and scalar-relativistic, with the functionals in x2c-TZVPPall with added diffuse functions, and with no counterpoise correction. CCSD(T) is on restricted Hartree–Fock orbitals, with a frozen core and frozen natural orbitals, in x2c-TZVPPall, and MP2 adds the step to x2c-QZVPPall with diffuse functions, without extrapolating. Whatever the cluster leaves out, such as most of a molecule's binding by dispersion, stays the hybrid's. As a test of the cut, the change from r²SCAN+rVV10 to HSE06-D3(BJ) in the barrier differs by 0.00 eV between cluster and slab, or 3% of that value.", "zero_point_terms": "They are harmonic, from the vibrations of 9 atoms at and around the reacting bonds, with all the others held. Each is for r²SCAN+rVV10's own states, and needn't suit a method whose value is between others."}, "known_errors": ["This sort of step missed our check against measurements. Against 3 measured activation energies of hydrides' and HCl's sticking on Si(001) and Ge(001), with zero-point terms added and the lowest of our mechanisms for each, r²SCAN+rVV10 was off by 0.33 eV on average (98% of their mean size), and too low in each. On the same structures the error was 0.26 eV (77%) in HSE06-D3(BJ), 0.21 eV (62%) in rev-vdW-DF2, 0.19 eV (57%) in RPBE. An apparent activation energy of sticking is only a rough measure of the saddle's energy from the gas.", "In 94 random steps of this kind, a second search with two to four times the tries found a path more than 0.1 eV lower, or one with no barrier, in 6, where barriers averaged 1.0 eV. Six slower ones hadn't ended, and neither search can find a mechanism that wasn't among its routes.", "On our structures, mostly of non-metals, VASP's single points repeated 133 of r²SCAN+rVV10's barriers to 0.008 eV on average (1% of their mean size), and 159 reaction energies to 0.012 eV (1%). A finer k-mesh moved such values by under 0.01 eV on average (under 1%), and by 0.17 eV at most.", "Energies are electronic ones, extrapolated to no smearing, with no zero-point, thermal or entropy terms and no spin–orbit coupling. They hold for this slab and coverage, and the slab's size wasn't varied for this case."], "reacting_bonds": {"site_and_mechanism": "OH goes to a surface Si atom and H to the other", "bonds_to_form": ["O295–Si3", "H296–Si4"], "bonds_to_break": ["O295–H296"]}, "outcome": "One saddle was found on the path.", "values": [{"quantity": "barrier", "definition": "The energy of the saddle less that of the path's start.", "eV": {"r²SCAN+rVV10": 0.16, "CCSD(T) on a cluster": 0.29, "HSE06-D3(BJ)": 0.22, "rev-vdW-DF2": 0.18, "RPBE": 0.21, "ωB97M-V on a cluster": 0.29}, "agreement": "The slab's 3 methods with dispersion span 0.06 eV, or 38% of r²SCAN+rVV10's value.", "zero_point_term_to_add_eV": {"r²SCAN+rVV10": -0.15}}, {"quantity": "saddle's energy from the gas", "definition": "The energy of the saddle less that of the reactants apart. It's negative where the saddle lies below the gas's level.", "eV": {"r²SCAN+rVV10": -0.49, "CCSD(T) on a cluster": -0.19, "HSE06-D3(BJ)": -0.4, "rev-vdW-DF2": -0.41, "RPBE": -0.11, "ωB97M-V on a cluster": -0.43}, "agreement": "The slab's 3 methods with dispersion agree on the sign, and span 0.09 eV, or 18% of r²SCAN+rVV10's value. RPBE, without dispersion, has the same sign as r²SCAN+rVV10.", "zero_point_term_to_add_eV": {"r²SCAN+rVV10": -0.05}}, {"quantity": "reverse barrier", "definition": "The energy of the saddle less that of the path's end.", "eV": {"r²SCAN+rVV10": 2.22, "CCSD(T) on a cluster": 2.37, "HSE06-D3(BJ)": 2.16, "rev-vdW-DF2": 2.06, "RPBE": 2.11, "ωB97M-V on a cluster": 2.36}, "agreement": "The slab's 3 methods with dispersion span 0.16 eV, or 7% of r²SCAN+rVV10's value.", "zero_point_term_to_add_eV": {"r²SCAN+rVV10": -0.06}}, {"quantity": "adsorption energy", "definition": "The energy of the path's start less that of the reactants apart. It's negative where the gas binds, before it reacts. Only places near the reacting sites were searched.", "eV": {"r²SCAN+rVV10": -0.65, "CCSD(T) on a cluster": -0.49, "HSE06-D3(BJ)": -0.62, "rev-vdW-DF2": -0.59, "RPBE": -0.32, "ωB97M-V on a cluster": -0.73}, "agreement": "The slab's 3 methods with dispersion agree on the sign, and span 0.06 eV, or 9% of r²SCAN+rVV10's value. RPBE, without dispersion, has the same sign as r²SCAN+rVV10.", "zero_point_term_to_add_eV": {"r²SCAN+rVV10": 0.09}}, {"quantity": "reaction energy", "definition": "The energy of the path's end less that of the reactants apart. It's negative where the step releases energy. The product is the minimum in which this path ends, and may not be the lowest.", "eV": {"r²SCAN+rVV10": -2.71, "CCSD(T) on a cluster": -2.56, "HSE06-D3(BJ)": -2.56, "rev-vdW-DF2": -2.47, "RPBE": -2.22, "ωB97M-V on a cluster": -2.79}, "agreement": "The slab's 3 methods with dispersion agree on the sign, and span 0.24 eV, or 9% of r²SCAN+rVV10's value. RPBE, without dispersion, has the same sign as r²SCAN+rVV10.", "zero_point_term_to_add_eV": {"r²SCAN+rVV10": 0.01}}], "rate_constants": {"about": "log₁₀ of rates in s⁻¹ over one saddle at one site, by harmonic transition-state theory. Each takes its method's energies, and r²SCAN+rVV10's quantum vibrations of the atoms that the zero-point terms cover, with those under 50 cm⁻¹ raised to that. The spread is that of the methods with dispersion. It isn't the whole error, since tunnelling, other paths, anharmonic motion and the other atoms' entropy are left out. None is given where a barrier is too low for the theory, or from a molecule that the method binds by under 3kT. They haven't been checked against measurements, and aren't rates of growth or etching.", "tables": [{"of": "From the gas over the saddle. It's for a free site and an ideal gas at 1 Torr, and holds while adsorbed molecules mostly desorb again. None is given where they would mostly fill the site.", "rates": [{"celsius": 400, "log10_per_second": {"r²SCAN+rVV10": null, "CCSD(T) on a cluster": 3.8, "HSE06-D3(BJ)": null, "rev-vdW-DF2": null, "RPBE": 3.2, "ωB97M-V on a cluster": null}}, {"celsius": 600, "log10_per_second": {"r²SCAN+rVV10": null, "CCSD(T) on a cluster": 3.5, "HSE06-D3(BJ)": 4.7, "rev-vdW-DF2": 4.7, "RPBE": 3.0, "ωB97M-V on a cluster": 4.8}}, {"celsius": 800, "log10_per_second": {"r²SCAN+rVV10": 4.7, "CCSD(T) on a cluster": 3.3, "HSE06-D3(BJ)": 4.3, "rev-vdW-DF2": 4.3, "RPBE": 2.9, "ωB97M-V on a cluster": 4.4}, "spread_in_decades": 1.4}, {"celsius": 1000, "log10_per_second": {"r²SCAN+rVV10": 4.4, "CCSD(T) on a cluster": 3.2, "HSE06-D3(BJ)": 4.0, "rev-vdW-DF2": 4.1, "RPBE": 2.9, "ωB97M-V on a cluster": 4.1}, "spread_in_decades": 1.2}]}, {"of": "From the path's start over the saddle. The molecule can desorb instead, so this doesn't rank gases by how readily they react.", "rates": [{"celsius": 400, "log10_per_second": {"r²SCAN+rVV10": null, "CCSD(T) on a cluster": 11.3, "HSE06-D3(BJ)": 11.8, "rev-vdW-DF2": 12.1, "RPBE": 11.9, "ωB97M-V on a cluster": 11.3}}, {"celsius": 600, "log10_per_second": {"r²SCAN+rVV10": null, "CCSD(T) on a cluster": 11.5, "HSE06-D3(BJ)": 12.0, "rev-vdW-DF2": 12.2, "RPBE": null, "ωB97M-V on a cluster": 11.5}}, {"celsius": 800, "log10_per_second": {"r²SCAN+rVV10": null, "CCSD(T) on a cluster": 11.7, "HSE06-D3(BJ)": 12.1, "rev-vdW-DF2": 12.3, "RPBE": null, "ωB97M-V on a cluster": 11.7}}, {"celsius": 1000, "log10_per_second": {"r²SCAN+rVV10": null, "CCSD(T) on a cluster": 11.9, "HSE06-D3(BJ)": 12.2, "rev-vdW-DF2": 12.3, "RPBE": null, "ωB97M-V on a cluster": 11.9}}]}, {"of": "Backwards from the path's end over the saddle.", "rates": [{"celsius": 400, "log10_per_second": {"r²SCAN+rVV10": -3.4, "CCSD(T) on a cluster": -4.5, "HSE06-D3(BJ)": -3.0, "rev-vdW-DF2": -2.2, "RPBE": -2.6, "ωB97M-V on a cluster": -4.4}, "spread_in_decades": 2.3}, {"celsius": 600, "log10_per_second": {"r²SCAN+rVV10": 0.3, "CCSD(T) on a cluster": -0.5, "HSE06-D3(BJ)": 0.7, "rev-vdW-DF2": 1.3, "RPBE": 1.0, "ωB97M-V on a cluster": -0.5}, "spread_in_decades": 1.8}, {"celsius": 800, "log10_per_second": {"r²SCAN+rVV10": 2.7, "CCSD(T) on a cluster": 2.0, "HSE06-D3(BJ)": 2.9, "rev-vdW-DF2": 3.4, "RPBE": 3.2, "ωB97M-V on a cluster": 2.0}, "spread_in_decades": 1.4}, {"celsius": 1000, "log10_per_second": {"r²SCAN+rVV10": 4.3, "CCSD(T) on a cluster": 3.7, "HSE06-D3(BJ)": 4.5, "rev-vdW-DF2": 4.9, "RPBE": 4.7, "ωB97M-V on a cluster": 3.7}, "spread_in_decades": 1.2}]}]}, "states": {"about": "All of these are r²SCAN+rVV10's, unless a key names another method. An atom's number is its place in the cell, and a bonded neighbour is any atom within about 1.3 times the sum of the covalent radii, which at a saddle can be a mere contact. Energies count from the surface before the step, with any arriving gas far away. An imaginary wavenumber is from DFT's curvature along a direction that the optimiser's model gave, so its size is a lower limit. Stiff vibrations are the harmonic ones above 1300 cm⁻¹, of the atoms around the reacting bonds alone. Bader's charges are left out where their basins were doubtful, and on a slab with covalent bonds between like atoms, where their signs can mislead. Löwdin's are on another scale, and are too positive by the electrons that their orbitals miss, as their mean shows. Atoms' moments are Hirshfeld's. A slab's gap and edges are those of the whole thin slab at its k-points, surface states and underside included, so they aren't the material's own. Those points omit Γ, so they can overstate even the slab's gap, and serve only to compare states. Where a molecule has no bound empty level, its LUMO is a state of its box. The dipole is the whole cell's, and is positive where its positive end is on top.", "in_order": [{"state": "the surface before the step", "is": "a minimum", "bonded_neighbours_Å": {"Si3": "Si4 2.25, Si27 2.40, Si31 2.41", "Si4": "Si3 2.25, Si32 2.42, Si28 2.43"}, "loewdin_charges_e": {"Si3": 0.1, "Si4": -0.06, "mean of all atoms": 0.04}, "moments_muB": {"cell": 0.0, "Si4": -0.17, "Si3": 0.15}, "gap_eV": {"r²SCAN+rVV10": 0.88, "HSE06-D3(BJ)": 1.2}, "band_edges_from_the_vacuum_eV": {"r²SCAN+rVV10": {"highest_filled": -4.82, "lowest_empty": -3.94}, "HSE06-D3(BJ)": {"highest_filled": -4.95, "lowest_empty": -3.75}}, "dipole_e_Å": 0.42}, {"state": "the arriving gas", "is": "a molecule of H₂O", "lengths_Å": {"O295–H296": 0.96}, "stiff_vibrations_per_cm": [1642, 3812, 3915], "bonded_neighbours_Å": {"O295": "H296 0.96, H297 0.96", "H296": "O295 0.96"}, "loewdin_charges_e": {"O295": -0.73, "H296": 0.43, "mean of all atoms": 0.04}, "homo_lumo_gap_eV": {"r²SCAN+rVV10": 7.22, "HSE06-D3(BJ)": 7.97}}, {"state": "the path's start", "is": "a minimum", "energy_eV": -0.65, "lengths_Å": {"O295–Si3": 1.99, "H296–Si4": 2.73, "O295–H296": 0.98}, "stiff_vibrations_per_cm": [1576, 3406, 3710], "bonded_neighbours_Å": {"Si3": "O295 1.99, Si4 2.35, Si27 2.42, Si31 2.45", "Si4": "Si3 2.35, Si28 2.46, Si32 2.46", "O295": "H297 0.97, H296 0.98, Si3 1.99", "H296": "O295 0.98"}, "loewdin_charges_e": {"Si3": 0.36, "Si4": -0.27, "O295": -0.58, "H296": 0.43, "mean of all atoms": 0.04}, "gap_eV": {"r²SCAN+rVV10": 1.01, "HSE06-D3(BJ)": 1.37}, "dipole_e_Å": 0.85}, {"state": "the saddle", "is": "a saddle", "energy_eV": -0.49, "lengths_Å": {"O295–Si3": 1.84, "H296–Si4": 1.96, "O295–H296": 1.19}, "angles_deg": {"H296–O295–Si3": 86, "O295–H296–Si4": 131}, "imaginary_wavenumber_per_cm": 1127, "stiff_vibrations_per_cm": [1412, 3710], "bonded_neighbours_Å": {"Si3": "O295 1.84, Si4 2.38, Si27 2.42, Si31 2.44", "Si4": "Si3 2.38, Si28 2.45, Si32 2.45", "O295": "H297 0.97, H296 1.19, Si3 1.84", "H296": "O295 1.19"}, "loewdin_charges_e": {"Si3": 0.45, "Si4": -0.2, "O295": -0.62, "H296": 0.27, "mean of all atoms": 0.04}, "gap_eV": {"r²SCAN+rVV10": 1.22, "HSE06-D3(BJ)": 1.62}, "dipole_e_Å": 0.69}, {"state": "the path's end", "is": "a minimum", "energy_eV": -2.71, "lengths_Å": {"O295–Si3": 1.66, "H296–Si4": 1.49, "O295–H296": 3.35}, "stiff_vibrations_per_cm": [2158, 3847], "bonded_neighbours_Å": {"Si3": "O295 1.66, Si4 2.42, Si27 2.45, Si31 2.48", "Si4": "H296 1.49, Si3 2.42, Si28 2.43, Si32 2.45", "O295": "H297 0.96, Si3 1.66", "H296": "Si4 1.49"}, "loewdin_charges_e": {"Si3": 0.64, "Si4": 0.14, "O295": -0.74, "H296": -0.04, "mean of all atoms": 0.04}, "gap_eV": {"r²SCAN+rVV10": 1.42, "HSE06-D3(BJ)": 1.85}, "dipole_e_Å": 0.47}]}, "structures": {"about": "Positions in Å of the reacting groups and the atoms that hold them, with the vacuum along +z. The slab is periodic in its plane, so two bonded atoms may be printed a cell apart. The minima and saddles are r²SCAN+rVV10's.", "the path's start": "Si3 8.59 15.08 14.64; Si4 10.91 15.06 15.08; Si27 7.74 13.08 13.57; Si28 11.47 13.17 13.60; Si31 7.80 17.23 13.77; Si32 11.41 17.12 13.83; O295 8.06 15.17 16.55; H296 8.94 15.20 16.97; H297 7.60 16.00 16.77", "the saddle": "Si3 8.52 15.08 14.69; Si4 10.88 15.06 14.99; Si27 7.73 13.09 13.57; Si28 11.48 13.15 13.59; Si31 7.79 17.23 13.79; Si32 11.42 17.16 13.83; O295 8.45 15.10 16.53; H296 9.64 15.14 16.50; H297 8.06 15.89 16.94", "the path's end": "Si3 8.41 15.06 14.94; Si4 10.84 15.06 14.91; Si27 7.74 13.13 13.59; Si28 11.48 13.13 13.57; Si31 7.80 17.17 13.80; Si32 11.42 17.17 13.81; O295 7.97 15.06 16.53; H296 11.31 15.07 16.32; H297 7.03 15.11 16.73"}, "run_times": ["relaxations with the learned potential PET-MAD and D3(BJ) (294 atoms): 118 s on 8 vCPUs (AMD EPYC).", "search for the step's paths with the learned potential PET-MAD and D3(BJ) (297 atoms): 6,186 s on 16 vCPUs (AMD EPYC).", "r²SCAN+rVV10 relaxation in our DFT code, with the learned potential PET-MAD choosing the steps, 4 runs (294 to 297 atoms): 531 to 1,361 s each on 16 vCPUs (Intel Xeon).", "a run of our DFT code that needed more memory, 11 runs (294 to 297 atoms): 133 to 942 s each on 16 vCPUs (AMD EPYC, Intel Xeon).", "r²SCAN+rVV10 single point in our DFT code, with a search for lower electronic states, 8 runs (294 to 297 atoms): 248 to 1,840 s each on 32 vCPUs (AMD EPYC, AMD EPYC 9755, Intel Xeon).", "r²SCAN+rVV10 relaxation of a molecule in our DFT code, with the learned potential PET-MAD choosing the steps (3 atoms): 17 s on 8 vCPUs (AMD EPYC).", "r²SCAN+rVV10 single point of a molecule in our DFT code, with a search for lower electronic states (3 atoms): 13 s on 8 vCPUs (AMD EPYC).", "r²SCAN+rVV10 search for saddles and their ends in our DFT code, with the learned potential PET-MAD choosing the steps (297 atoms): 16,620 s on 16 vCPUs (Intel Xeon).", "r²SCAN+rVV10 relaxation in our DFT code, with the learned potential PET-MAD choosing the steps (297 atoms): 1,663 s on 32 vCPUs (Intel Xeon).", "rev-vdW-DF2 single point of a molecule in our DFT code, with a search for lower electronic states (3 atoms): 9 s on 8 vCPUs (AMD EPYC).", "RPBE single point of a molecule in our DFT code, with a search for lower electronic states (3 atoms): 5 s on 8 vCPUs (AMD EPYC).", "HSE06-D3(BJ) single point of a molecule in our DFT code, with a search for lower electronic states (3 atoms): 10 s on 8 vCPUs (AMD EPYC).", "rev-vdW-DF2 single point in our DFT code, with a search for lower electronic states (294 atoms): 376 s on 32 vCPUs (Intel Xeon).", "RPBE single point in our DFT code, with a search for lower electronic states (294 atoms): 852 s on 16 vCPUs (Intel Xeon).", "HSE06-D3(BJ) single point in our DFT code, with a search for lower electronic states (294 atoms): 66 s on one H100.", "rev-vdW-DF2 single points on 3 structures in our DFT code, with a search for lower electronic states (297 atoms): 763 s on 32 vCPUs (Intel Xeon).", "RPBE single points on 3 structures in our DFT code, with a search for lower electronic states (297 atoms): 503 s on 16 vCPUs (AMD EPYC).", "HSE06-D3(BJ) single points on 3 structures in our DFT code, with a search for lower electronic states (297 atoms): 152 s on one H100.", "r²SCAN+rVV10 force constants by finite differences in our DFT code, 4 runs (294 to 297 atoms): 1,414 to 4,007 s each on 16 vCPUs (AMD EPYC, Intel Xeon).", "r²SCAN+rVV10 force constants by finite differences in our DFT code (3 atoms): 33 s on 8 vCPUs (AMD EPYC).", "single points of a molecule or a capped cluster in HSE06-D3(BJ), ωB97M-V, r²SCAN+rVV10, in a triple-zeta basis, in our DFT code, 5 runs (3 to 24 atoms): 4 to 111 s each on 8 vCPUs (AMD EPYC, Intel Xeon).", "CCSD(T) of a molecule or a capped cluster in a triple-zeta basis, with MP2 in a quadruple-zeta one, in our DFT code, 4 runs (21 to 24 atoms): 112 to 434 s each on 32 vCPUs (AMD EPYC, AMD EPYC 9755, Intel Xeon).", "CCSD(T) of a molecule or a capped cluster in a triple-zeta basis, with MP2 in a quadruple-zeta one, in our DFT code (3 atoms): 6 s on 8 vCPUs (AMD EPYC)."]}